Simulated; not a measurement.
{"formula": "TaV2Mo8", "space_group": "C2/m", "property": "relaxed structure and formation energy", "method": {"name": "r²SCAN", "program": "dft", "known_error": "On alloys and other crystals with few anions or none in our tests, it missed measured formation enthalpies by 0.05 eV per atom and volumes by 1.5% on average. Its competing phases and elements may have used any of our builds. Put on one zero, their energies agreed within 0.13 meV per atom in nine of ten, but about one magnetic run in fifty ended in another state."}, "notes": ["A learned potential took the relaxation's first steps, and DFT finished it. No distortion of lower symmetry was looked for, except any that an order of spins or orbitals brings, so the crystal may be unstable against one.", "The values with spin–orbit coupling rest on a further run, with no atom moved. All the others leave it out.", "The hull is built from a list of measured and predicted phases of these elements, in the same method. Most of those were relaxed by a learned potential and then loosely by DFT, which in a few left the potential's cell as it was.", "In our tests the cohesive energies of 22 transition metals missed by 0.4 eV per atom on average, and a compound carries its elements' errors in proportion.", "The states at the Fermi level are averaged over about 0.1 eV.", "A label such as Mo1 counts that element's sites, in the structure's order.", "The formation energy is relative to bcc Ta, bcc V and bcc Mo.", "Our list of phases has no other structure of this formula, so none was compared."], "structure": {"cell": {"a": 12.93, "b": 4.421, "c": 6.838, "beta": 120.09}, "sites": [["Ta", "2a", 0, 0, 0], ["V", "4i", 0.091, 0, 0.4586], ["Mo", "4i", 0.1812, 0, 0.904], ["Mo", "4i", 0.2725, 0, 0.3644], ["Mo", "4i", 0.3608, 0, 0.8123], ["Mo", "4i", 0.4559, 0, 0.2771]], "relaxed_in": "r²SCAN", "before_relaxation": {"source": "a calculated one from the Alexandria database", "space_group": "C2/m", "cell": {"a": 12.995, "b": 4.445, "c": 6.87, "beta": 120.09}, "sites": [["Ta", "2a", 0, 0, 0], ["V", "4i", 0.091, 0, 0.4583], ["Mo", "4i", 0.1811, 0, 0.9043], ["Mo", "4i", 0.2727, 0, 0.3648], ["Mo", "4i", 0.3611, 0, 0.8128], ["Mo", "4i", 0.456, 0, 0.2773]]}}, "values": {"formation_energy_eV_per_atom": -0.1, "energy_above_hull_meV_per_atom": 27, "cohesive_energy_eV_per_atom": 5.77, "band_gap_eV": 0.0, "states_at_fermi_level_per_eV_per_atom": 0.5, "unenhanced_sommerfeld_coefficient_mJ_per_K2_per_mol_of_atoms": 1.19, "density_g_per_cm3": 10.31, "volume_Å3_per_atom": 15.37, "magnetic_order": "none", "formation_energy_with_spin_orbit_eV_per_atom": -0.101, "band_gap_with_spin_orbit_eV": 0.0, "states_at_fermi_level_with_spin_orbit_per_eV_per_atom": 0.5, "dimensions_of_bonding": 3, "is_polar": false, "nearest_neighbours_Å": {"V–Mo": 2.66, "Mo–Mo": 2.67, "Ta–Mo": 2.73}, "neighbours": {"Ta": "12 Mo (6 at 2.73, 2 at 3.13 and 4 at 3.14 Å) and 2 V at 2.74 Å", "V": "12 Mo (6 at 2.66 to 2.73 and 6 at 3.09 to 3.14 Å), 1 V at 2.68 Å and 1 Ta at 2.74 Å", "Mo1": "2 V at 2.66 and 3.13 Å, 11 Mo (6 at 2.69 to 2.75 and 5 at 3.12 to 3.17 Å) and 1 Ta at 2.73 Å", "Mo2": "10 Mo (5 at 2.68 to 2.75 and 5 at 3.12 Å), 3 V (2 at 2.71 and 1 at 2.73 Å) and 1 Ta at 3.13 Å", "Mo3": "9 Mo (6 at 2.68 to 2.77 and 3 at 3.16 to 3.21 Å), 2 Ta at 2.73 Å and 3 V (1 at 3.09 and 2 at 3.14 Å)", "Mo4": "8 Mo (6 at 2.67 to 2.77 and 2 at 3.12 to 3.17 Å), 4 V (2 at 2.70 and 2 at 3.10 Å) and 2 Ta at 3.14 Å"}, "lowest_mixture_of_other_formulas": [{"formula": "V2Mo7", "space_group": "P-3m1", "share_of_atoms": 0.545, "formation_energy_eV_per_atom": -0.098, "structure_is_by_analogy": true}, {"formula": "TaMo2", "space_group": "I4/mmm", "share_of_atoms": 0.273, "formation_energy_eV_per_atom": -0.182, "structure_is_from": "OQMD"}, {"formula": "VMo2", "space_group": "I4/mmm", "share_of_atoms": 0.182, "formation_energy_eV_per_atom": -0.131, "structure_is_from": "Alexandria"}], "energy_above_that_mixture_meV_per_atom": 27}, "notes_on_the_results": {"notes": ["No lower state came from starting with parallel or opposed spins."]}, "run_times": {"relaxation_and_ground_state": ["The learned potential PET-OMat, first guess at the structure, which DFT may not use (11 atoms): 10 s on 4 vCPUs (AMD EPYC).", "r²SCAN single point, 4 runs (11 atoms): from 12 s (192 k-points, light settings) to 17 s (200 k-points, light settings) on 4 vCPUs (AMD EPYC), summing to 61 s.", "r²SCAN single point, 9 runs: from 9 s (11 atoms, 200 k-points, spin-polarised, light settings) to 24 s (22 atoms, 120 k-points, spin-polarised, light settings) on 16 vCPUs, summing to 2.3 min.", "r²SCAN relaxation, 2 runs (11 atoms): 12 s (240 k-points, 5 steps) and 20 s (576 k-points, 4 steps) on 16 vCPUs (AMD EPYC).", "r²SCAN single point with band energies (11 atoms, 270 k-points, bands at 368 k-points): 18 s on 16 vCPUs (AMD EPYC).", "r²SCAN single point with density of states (11 atoms, 135 k-points, 1,080-point k-mesh for the density of states): 12 s on 16 vCPUs (AMD EPYC).", "r²SCAN+SOC single point with density of states (11 atoms, 135 k-points, 1,080-point k-mesh for the density of states): 44 s on 16 vCPUs (AMD EPYC).", "Together these used 70 vCPU-minutes."]}}